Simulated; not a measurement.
{"formula": "MgNiRhAl", "space_group": "F-43m", "property": "relaxed structure and formation energy", "method": {"name": "r²SCAN", "program": "dft", "known_error": "On alloys and other crystals with few anions or none in our tests, it missed measured formation enthalpies by 0.05 eV per atom and volumes by 1.5% on average. Its competing phases and elements may have used any of our builds. Put on one zero, their energies agreed within 0.13 meV per atom in nine of ten, but about one magnetic run in fifty ended in another state."}, "notes": ["A learned potential took the relaxation's first steps, and DFT finished it. No distortion of lower symmetry was looked for, except any that an order of spins or orbitals brings, so the crystal may be unstable against one.", "The hull is built from a list of measured and predicted phases of these elements, in the same method. Most of those were relaxed by a learned potential and then loosely by DFT, which in a few left the potential's cell as it was.", "In our tests the cohesive energies of 22 transition metals missed by 0.4 eV per atom on average, and a compound carries its elements' errors in proportion.", "The states at the Fermi level are averaged over about 0.1 eV.", "The formation energy is relative to hcp Mg, ferromagnetic fcc Ni, fcc Rh and fcc Al.", "Our list of phases has no other structure of this formula, so none was compared."], "values": {"formation_energy_eV_per_atom": -0.646, "energy_above_hull_meV_per_atom": 34, "cohesive_energy_eV_per_atom": 4.49, "band_gap_eV": 0.0, "states_at_fermi_level_per_eV_per_atom": 0.44, "unenhanced_sommerfeld_coefficient_mJ_per_K2_per_mol_of_atoms": 1.03, "density_g_per_cm3": 6.7, "volume_Å3_per_atom": 13.19, "magnetic_order": "none", "dimensions_of_bonding": 3, "is_polar": false, "nearest_neighbours_Å": {"Mg–Ni": 2.58, "Mg–Rh": 2.58, "Ni–Al": 2.58}, "neighbours": {"Mg": "4 Ni at 2.58 Å, 4 Rh at 2.58 Å and 6 Al at 2.98 Å", "Ni": "4 Al at 2.58 Å, 4 Mg at 2.58 Å and 6 Rh at 2.98 Å", "Rh": "4 Mg at 2.58 Å, 4 Al at 2.58 Å and 6 Ni at 2.98 Å", "Al": "4 Ni at 2.58 Å, 4 Rh at 2.58 Å and 6 Mg at 2.98 Å"}, "lowest_mixture_of_other_formulas": [{"formula": "MgRh4Al3", "space_group": "P4/mmm", "share_of_atoms": 0.49, "formation_energy_eV_per_atom": -1.063, "structure_is_from": "Alexandria"}, {"formula": "Mg2Ni3Al", "space_group": "P6_3/mmc", "share_of_atoms": 0.397, "formation_energy_eV_per_atom": -0.345, "structure_is_from": "OQMD"}, {"formula": "MgNi2", "space_group": "P6_3/mmc", "share_of_atoms": 0.077, "formation_energy_eV_per_atom": -0.167, "structure_is_from": "the Materials Project"}, {"formula": "Mg44Rh7", "space_group": "F-43m", "share_of_atoms": 0.035, "formation_energy_eV_per_atom": -0.228, "structure_is_from": "the Materials Project"}], "energy_above_that_mixture_meV_per_atom": 34}, "structure": {"cell": {"a": 5.954}, "sites": [["Mg", "4a", 0, 0, 0], ["Ni", "4c", 0.25, 0.25, 0.25], ["Rh", "4d", 0.75, 0.75, 0.75], ["Al", "4b", 0.5, 0.5, 0.5]], "relaxed_in": "r²SCAN", "before_relaxation": {"source": "a calculated one from the Open Quantum Materials Database", "space_group": "F-43m", "cell": {"a": 6.013}, "sites": [["Mg", "4a", 0, 0, 0], ["Ni", "4c", 0.25, 0.25, 0.25], ["Rh", "4d", 0.75, 0.75, 0.75], ["Al", "4b", 0.5, 0.5, 0.5]]}}, "notes_on_the_results": {"notes": ["No lower state came from starting with parallel or opposed spins."]}, "run_times": {"relaxation_and_ground_state": ["The learned potential PET-OMat, first guess at the structure, which DFT may not use (4 atoms): 9 s on 4 vCPUs (AMD EPYC).", "r²SCAN single point, 8 runs: from 5 s (4 atoms, 9×9×9 k-mesh, light settings) to 22 s (8 atoms, 432 k-points, spin-polarised, light settings) on 4 vCPUs (AMD EPYC), summing to 74 s.", "r²SCAN relaxation, 2 runs (4 atoms): 8 s (9×9×9 k-mesh, 5 steps) and 17 s (16×16×16 k-mesh, 4 steps) on 4 vCPUs (AMD EPYC).", "r²SCAN single point with band energies (4 atoms, 1,024 k-points, bands at 145 k-points): 10 s on 4 vCPUs (AMD EPYC).", "Together these used 7.9 vCPU-minutes."]}}